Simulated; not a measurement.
{"formula": "Ba2YTaO6", "space_group": "Fm-3m", "property": "point defect", "of": {"defect": "La on Ba's site"}, "method": {"name": "r²SCAN supercell at one k-point, searched from several starting structures in PBEsol, relaxed in VASP, given its energies by single points in our DFT code, corrected for its size, and set against HSE06's band edges", "program": "VASP 6.6.1 for the supercells' structures, with our DFT code for their energies, our DFT code for the band edges and the permittivity, and pydefect 0.10.1 for the correction", "known_error": "Twenty donors' levels were 0.15 eV from measured ones on average, but the seven deeper than 0.1 eV were 0.4 off and the worst 1.4; formation energies were 0.5 eV off for Schottky and Frenkel pairs, nearly all in halides, and a like calculation of neutral oxygen vacancies was 0.8 eV off. All those tests but the oxygen vacancies' had VASP's energies for the supercells, and not our DFT code's. The cells weren't relaxed again in our DFT code, which would usually change the energies only slightly."}, "notes": ["Charges from +1 to −1 were calculated, in a supercell of 60 atoms whose images lie 10.4 Å apart. There, at one mean-value k-point, away from Γ, VASP relaxed ten defect structures with PBEsol, and then, with r²SCAN, the best at each charge that the defect held. A relaxation stops, often at its first step in the second functional, once it is predicted to gain under 4 meV more in the first or 8 meV in the second, and that gain is counted. One that runs out of steps may have up to 50 meV left. The size correction (after Kumagai and Oba) uses a static permittivity of 44.", "Only the nearest neighbours are listed, so longer bonds may be left out. In such a compound of Ta, HSE06's gap may be too wide as well as too narrow, and the levels' depths err with it. The edges' error also passes into the formation energies of charged states, and of those with a shallow or localised carrier.", "The remaining notes are on the crystal's structure and ground state.", "In a wide-gap oxide of Ti, V, Nb, Ta, Mo or W, the gap in r²SCAN is typically 0 to 15% below the measured edge of absorption, by our tests."], "caution": "Some of these results are doubtful; see the notes after them.", "structure": {"cell": {"a": 8.458}, "sites": [["Ba", "8c", 0.25, 0.25, 0.25], ["Y", "4a", 0, 0, 0], ["Ta", "4b", 0.5, 0.5, 0.5], ["O", "24e", 0.2643, 0, 0]], "relaxed_in": "r²SCAN", "starting_structure": "a calculated one from the Materials Project"}, "values": {"host_band_gap_eV": 4.96, "stable_charges": [1, 0], "further_charges_may_be_stable": true, "transition_levels": [{"charges": "+1/0", "above_valence_band_eV": null, "below_conduction_band_eV": null}], "formation_energy_with_fermi_level_at_valence_band_top_eV": {"+1": -3.42, "0": null}, "formation_energy_with_fermi_level_in_mid_gap_eV": -0.94, "growth_for_these_energies": {"favours_the_defect": "most", "chemical_potentials_from_elements_at_0_K_eV": {"La": -1.71, "Ba": -1.3}, "in_equilibrium_with": ["elemental Ta", "solid Y₂O₃ from the Materials Project", "solid La₂O₃ from the Materials Project", "solid La₃TaO₇ from the Materials Project"]}, "unpaired_electrons": {"+1": 0, "0": 1}}, "ground_state": {"method": "r²SCAN", "program": "our DFT code", "energy_above_hull_meV_per_atom": 0, "magnetic_order": "none"}, "notes_on_the_results": {"notes": ["The perfect crystal gains by a distortion that a defect or a carrier set off in another calculation, so it is probably unstable at 0 K, and these numbers are for the undistorted form.", "Aligned by the mean electrostatic potential, HSE06's valence-band top lies 0.72 eV below r²SCAN's, and its conduction-band bottom 0.28 eV above r²SCAN's, whose gap is 3.96 eV with the supercell's settings. These values leave out spin–orbit coupling, which narrows the ground state's gap by 0.07 eV. Unless it is said below, a deep level stays put while those edges move, so its depth changes by that edge's shift.", "The formation energies and levels are from single points in our DFT code with r²SCAN, at the same k-point, on the structures that VASP relaxed: the perfect cell's and the defect's at a charge of +1, and also as the trapped electron distorts it. The elements' energies are our DFT code's too, as the chemical potentials are. The structures, the spins, the orbitals that decide which states count and the relaxation that follows a capture are VASP's. So are r²SCAN's own gap and band edges above.", "It isn't known whether the defect can turn negative.", "At a charge of +1, it has 8 O at 2.55 to 3.07 Å, where Ba had 12 O at 2.99 Å (of which 4 O are now 3.20 to 3.29 Å away). At a charge of 0 the defect has the localised electron. 96% of its orbital is on one La. The La's 12 bonds to O, of 2.55 to 3.29 Å, change by between −0.20 and +0.30 Å. The La moves 0.19 Å relative to those neighbours.", "The following capture's numbers are only for information, and aren't settled, since the energy of one of its two charges isn't. At a charge of 0 the defect can capture a hole from the valence-band top, which frees 4.18 eV. The atoms then move, by 3.4 amu^½ Å in mass-weighted distance, and give 1.01 eV to phonons, so the emission peaks at 3.17 eV. Of that relaxation, 0.43 eV is the correction for the cell's size, mostly for the ions' polarisation beyond it. The motion and its forces are only those within the cell. By the forces that set off that motion, the phonons' mean energy is 44 meV, and so the Huang–Rhys factor is 23. That makes the band 0.50 eV wide at half its height in the cold, and 0.60 eV at 300 K. The two states' parabolas cross 2.5 eV up, which is the classical barrier to capture without light. Any error in HSE06's gap passes into these energies.", "Where La has a partly filled d or f shell, its levels are less sure, since r²SCAN misplaces such a shell. At a charge of −1 the extra electrons spread widely from each of the search's usual starting structures that settled in PBEsol, whose conduction band lies too low. So four distorted starting structures were relaxed again at a k-point where that band lies 0.12 eV higher. The lowest structure that kept those electrons localised gave no such state back at the usual k-point, with its atoms held. A DX centre isn't ruled out.", "At a charge of 0 the electron settles on La, whose empty 4f levels r²SCAN puts too low, so that charge's energy and levels aren't settled.", "These numbers aren't settled, and are only for information. With the Fermi level at the valence-band top, the formation energy came out at 0.75 eV at a charge of 0. A localised carrier's energy is from an orbital of the distorted cell without it, and moves with its band edge from r²SCAN to HSE06. Counted from the valence-band top, the runs put the level (+1/0) at 4.18 eV.", "O₂ is taken as no richer than at 1000 K and 1 bar, and all else is at 0 K. With the Fermi level less than 3.42 eV above the valence-band top its energy is below zero, so it would form until it had pushed the Fermi level back.", "Another form of this crystal is 1 meV per atom lower, so this one may be unstable to a distortion that this supercell can't hold.", "Since r²SCAN puts La's 4f levels too low, the charge of 0 may not be stable at all."]}, "run_times": {"this_property": ["Our DFT code, HSE06 single point (10 atoms, 4×4×4 k-mesh): 15 s on 16 vCPUs (AMD EPYC).", "Our DFT code, r²SCAN single point with band energies (10 atoms, 5×5×5 k-mesh, bands at 4 k-points): 6 s on 4 vCPUs (AMD EPYC).", "Our DFT code, r²SCAN DFPT Γ-point phonons, permittivity and Born charges with their ground state (10 atoms, 4×4×4 k-mesh, further k-points of its own for the field's response): 40 s on 4 vCPUs (Intel Xeon).", "pydefect, finite-size charge corrections, 16 runs: 2 to 4 s each on 4 vCPUs, summing to 36 s.", "Our DFT code, r²SCAN single point, 3 runs (60 atoms, 1 k-point): from 35 s to 51 s (both of those: charged cell) on 4 vCPUs (Intel Xeon), summing to 2.1 min.", "Our DFT code, r²SCAN single point with band energies (10 atoms, 5×5×5 k-mesh, bands at 16 k-points): 16 s on 4 vCPUs (Intel Xeon).", "Its runs, timed or not, include those on the perfect crystal, and any on an element, but not those behind its hull of competing phases."]}}